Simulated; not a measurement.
{"formula": "TaSe2", "space_group": "P-1", "property": "relaxed structure and formation energy", "method": {"name": "r²SCAN+rVV10", "program": "dft", "known_error": "On layered crystals in our tests, it missed measured formation enthalpies by 0.08 eV per atom and volumes by 1.9% on average. Its competing phases and elements may have used any of our builds. Put on one zero, their energies agreed within 0.13 meV per atom in nine of ten, but about one magnetic run in fifty ended in another state."}, "notes": ["A learned potential took the relaxation's first steps, and DFT finished it. No distortion of lower symmetry was looked for, except any that an order of spins or orbitals brings, so the crystal may be unstable against one.", "The values with spin–orbit coupling rest on a further run, with no atom moved. All the others leave it out.", "The hull is built from a list of measured and predicted phases of these elements, in the same method. Most of those were relaxed by a learned potential and then loosely by DFT, which in a few left the potential's cell as it was.", "In our tests the cohesive energies of 22 transition metals missed by 0.4 eV per atom on average, and a compound carries its elements' errors in proportion.", "The states at the Fermi level are averaged over about 0.1 eV.", "A label such as Ta1 counts that element's sites, in the structure's order.", "The formation energy is relative to bcc Ta and trigonal Se."], "structure": {"cell": {"a": 8.769, "b": 9.452, "c": 11.206, "alpha": 74.44, "beta": 76.96, "gamma": 87.2}, "sites": [["Ta", "1a", 0, 0, 0], ["Ta", "2i", 0.0697, 0.2134, 0.7163], ["Ta", "2i", 0.1509, 0.4866, 0.3619], ["Ta", "2i", 0.2137, 0.7168, 0.0699], ["Ta", "2i", 0.2825, 0.9297, 0.7864], ["Ta", "2i", 0.3606, 0.1507, 0.4864], ["Ta", "2i", 0.4877, 0.3621, 0.1519], ["Se", "2i", 0.0061, 0.0574, 0.2173], ["Se", "2i", 0.079, 0.2811, 0.9187], ["Se", "2i", 0.0838, 0.1944, 0.4769], ["Se", "2i", 0.1401, 0.4984, 0.6021], ["Se", "2i", 0.1776, 0.4221, 0.1598], ["Se", "2i", 0.2266, 0.7526, 0.2925], ["Se", "2i", 0.2245, 0.6449, 0.8569], ["Se", "2i", 0.3035, 0.9834, 0.9927], ["Se", "2i", 0.3239, 0.8786, 0.5565], ["Se", "2i", 0.3753, 0.2049, 0.6902], ["Se", "2i", 0.4039, 0.1045, 0.2509], ["Se", "2i", 0.4454, 0.4263, 0.3714], ["Se", "2i", 0.4832, 0.3429, 0.9349]], "relaxed_in": "r²SCAN+rVV10", "before_relaxation": {"source": "a calculated one from the Materials Project", "space_group": "P-1", "cell": {"a": 8.971, "b": 9.65, "c": 11.383, "alpha": 73.44, "beta": 75.85, "gamma": 85.52}, "sites": [["Ta", "1a", 0, 0, 0], ["Ta", "2i", 0.0697, 0.2132, 0.7167], ["Ta", "2i", 0.1508, 0.4875, 0.3604], ["Ta", "2i", 0.2134, 0.7172, 0.0698], ["Ta", "2i", 0.2824, 0.9298, 0.7865], ["Ta", "2i", 0.3592, 0.1506, 0.4873], ["Ta", "2i", 0.4881, 0.3604, 0.1518], ["Se", "2i", 0.001, 0.0531, 0.2158], ["Se", "2i", 0.0741, 0.2769, 0.9175], ["Se", "2i", 0.088, 0.1986, 0.4783], ["Se", "2i", 0.1353, 0.4942, 0.6007], ["Se", "2i", 0.1817, 0.4259, 0.1603], ["Se", "2i", 0.2222, 0.749, 0.2908], ["Se", "2i", 0.2293, 0.6492, 0.8583], ["Se", "2i", 0.2984, 0.9794, 0.9912], ["Se", "2i", 0.3288, 0.8826, 0.5577], ["Se", "2i", 0.3704, 0.2009, 0.689], ["Se", "2i", 0.4077, 0.1077, 0.2521], ["Se", "2i", 0.4404, 0.4218, 0.3697], ["Se", "2i", 0.4876, 0.3467, 0.9361]]}}, "values": {"formation_energy_eV_per_atom": -0.93, "energy_above_hull_meV_per_atom": 8, "cohesive_energy_eV_per_atom": 5.51, "band_gap_eV": 0.0, "states_at_fermi_level_per_eV_per_atom": 0.18, "unenhanced_sommerfeld_coefficient_mJ_per_K2_per_mol_of_atoms": 0.43, "density_g_per_cm3": 8.39, "volume_Å3_per_atom": 22.35, "magnetic_order": "none", "formation_energy_with_spin_orbit_eV_per_atom": -0.927, "band_gap_with_spin_orbit_eV": 0.0, "states_at_fermi_level_with_spin_orbit_per_eV_per_atom": 0.2, "dimensions_of_bonding": 2, "is_polar": false, "nearest_neighbours_Å": {"Ta–Se": 2.46}, "neighbours": {"Ta1": "6 Se (4 at 2.64 and 2 at 2.65 Å) and 6 Ta (2 at 3.21 and 4 at 3.22 Å) [TaSe₆ octahedron, angles 79 to 101°]", "Ta2, Ta4 and Ta5": "6 Se at 2.54 to 2.71 Å and 5 Ta at 3.21 to 3.39 Å [TaSe₆ octahedron, angles 80 to 106°]", "Ta3, Ta6 and Ta7": "6 Se at 2.46 to 2.75 Å and 2 Ta at 3.35 to 3.39 Å [TaSe₆ octahedron, uneven bonds, angles 81 to 103°]", "Se1, Se2, Se6, Se7, Se8 and Se10": "3 Ta at 2.50 to 2.65 Å", "Se3, Se4, Se5, Se9, Se11, Se12 and Se13": "3 Ta at 2.46 to 2.75 Å"}, "lowest_mixture_of_other_formulas": [{"formula": "Ta7Se12", "space_group": "C2/m", "share_of_atoms": 0.704, "formation_energy_eV_per_atom": -0.915, "structure_is_by_analogy": true}, {"formula": "TaSe3", "space_group": "P2_1/m", "share_of_atoms": 0.296, "formation_energy_eV_per_atom": -0.762, "structure_is_from": "the Materials Project"}], "energy_above_that_mixture_meV_per_atom": -60}, "measured": ["Measured on TaSe2 (P63/mmc): Sommerfeld coefficient 1.5 mJ/(K² mol of atoms) (with the Fermi surface partly gapped by charge-density waves, from the heat capacity).", "Measured on TaSe2 (P63/mmc): band gap 0 eV (a metal, no gap).", "Measured on TaSe2 (2H, P63/mmc): band gap 0 eV (a metal, no gap).", "Measured on Se2Ta (phase not stated): band gap 0 eV (a metal, no gap).", "Measured on TaSe2 (2H, P63/mmc): density 8.66 g/cm³.", "Measured on TaSe2 (2H, P63/mmc): density 8.669 g/cm³.", "Measured on TaSe2 (P63/mmc): volume 21.58 Å³/atom (diffraction).", "Measured on TaSe2 (P63/mmc): volume 21.75 Å³/atom (diffraction)."], "notes_on_the_results": {"notes": ["Through its 6 Se, each Ta shares edges with 6 Ta.", "The strongest bonds, judged by their lengths, form layers, and the shortest contact between those is Se–Se at 3.52 Å.", "The crystal lies 8 meV per atom above another structure of this formula, a measured one (COD 2310532) in space group P6_3/mmc. That structure has a formation energy of −0.938 eV per atom and 22.2 Å³ per atom, and is listed with 6 atoms in its primitive cell. On its own mesh of k-points, that structure's gap is zero in r²SCAN+rVV10 (a full calculation may find another magnetic order, and a gap that differs by about 1 eV).", "Weak moments appear on a coarse mesh of k-points, but not on the finest."]}, "run_times": {"relaxation_and_ground_state": ["The learned potential PET-MAD, first guess at the structure, which DFT may not use (39 atoms): 17 s on 4 vCPUs (AMD EPYC).", "r²SCAN+rVV10 single point, 5 runs (39 atoms): from 20 s (48 k-points, light settings) to 76 s (48 k-points, spin-polarised, light settings) on 16 vCPUs (AMD EPYC), summing to 4.0 min.", "r²SCAN+rVV10 relaxation, 4 runs (39 atoms, spin-polarised): from 3.2 min (120 k-points, 2 steps) to 12 min (48 k-points, 13 steps) on 16 vCPUs (AMD EPYC), summing to 28 min.", "r²SCAN+rVV10 single point with band energies (39 atoms, 60 k-points, bands at 189 k-points): 2.7 min on 16 vCPUs (AMD EPYC).", "r²SCAN+rVV10 single point with density of states (39 atoms, 24 k-points, 192-point k-mesh for the density of states): 60 s on 16 vCPUs (AMD EPYC).", "r²SCAN+rVV10+SOC single point with density of states (39 atoms, 24 k-points, 192-point k-mesh for the density of states): 4.6 min on 16 vCPUs (AMD EPYC).", "Together these used 11 vCPU-hours."]}}